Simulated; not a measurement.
{"step": "Rh(C2H4)2(Cp)* → Rh(C2H4)(Cp)* + C2H4*", "covered_by": "H*, 8 in the cell, or 5.1 a nm²", "abbreviations": {"Cp": "cyclopentadienyl, C5H5"}, "face": "Rh(111)", "about": "Part of a network of reactions for the thermal atomic layer deposition of Rh on itself. The slab was cut from the crystal at rev-vdW-DF2's lattice (a = 3.811 Å), and is 6.6 Å thick, with its lowest 50% of atoms held. In rev-vdW-DF2's tests of this slab with Cl, CO and an adatom, a finer k-mesh than the energies' moved an energy of adsorption by up to 0.01 eV (0.6%), a wider cell (where the site was the same) by 0.04 eV (2.1%), and more held layers by 0.06 eV (3.0%), where the percentages are of those energies' mean size. The clean slab has no moment in rev-vdW-DF2, but r²SCAN+rVV10 has a magnetic state that is 3 meV an atom lower, which isn't used.", "method": "Plane-wave PAW DFT in our DFT code. rev-vdW-DF2 made the structures and vibrations, from starts that learned potentials proposed, and r²SCAN+rVV10, optB88-vdW and RPBE are single points on those structures. optB88-vdW is close kin to rev-vdW-DF2, so their agreement shows little. RPBE has no dispersion, so it binds large fragments too weakly, to the slab and to each other. A star marks what is adsorbed. Energies are electronic, with no zero-point energy unless they say so. PET-MAD ran with D3 dispersion. The slab is Rh100, with its lowest 50 atoms held, in a cell of 1.57 nm² by 27.5 Å, with a dipole correction. Its k-mesh is 2×2 shifted for structures and 3×3 for energies, which are extrapolated from a Gaussian smearing of 0.2 eV. Each energy had a search for lower electronic states. rev-vdW-DF2's also tested for a magnet, and the other methods have spin only where it found one. In a bond or a structure the slab's atoms are marked (s) and the layer's (l), and z is from the slab's highest atom under the layer alone. Atoms count as bonded within 1.22 times the sum of their covalent radii plus 0.1 Å, and hollows of different stacking aren't told apart. Wavenumbers are with the slab held still, so by the reduced mass the stretch of a bond to one of its atoms is too low, by up to about half where that atom is much the lighter. The layer is held still too, so the stretch of a heavy atom's bond to one of its light atoms can be several times too low. The layer's copies are spectators, and whatever the equation names is added to them. Every structure has that same count, which stay whole on the slab but are arranged anew, and its energy is taken against the layer alone, as its own search arranged it, which needn't be the lowest way. What is added can squeeze the spectators into the rest of a small cell, which can cost more than on a wide face at this coverage. Only a metal atom that is added, bare or in a complex, may bond to spectators, and not if one of its ligands is their like. Any other bond to one counts as another species, and so as another step. Whether such a layer would form, or last at a process's temperature, isn't tested here. Each reactant and product is at its lowest found, in a cell of its own with the whole layer. But Rh(C2H4)2(Cp)* was sought by landing the free molecule, so a lower form may lie behind a barrier. A path may pass through such a form, and the values still count from the given one.", "the_layer_alone_in_rev-vdW-DF2": {"copies_by_their_bonds": {"H to 3 Rh": 8}}, "search": "The learned potential PET-MAD began 32 scans, tried tops in 64 further arrangements of the spectators, and refined the lowest. DFT tried 4 of its lowest paths, and a lower one may exist. Moves between sites, of the spectators too, are taken to be faster than the step.", "known_errors": ["Against 15 barriers of small molecules on Ru, Rh, Ir and NiAl, derived from measurements (three are those of functionals that match molecular beams, one of them RPBE), the mean absolute error was 0.41 eV (46% of the mean size) in rev-vdW-DF2, 0.50 (55%) in r²SCAN+rVV10, 0.35 (39%) in optB88-vdW and 0.16 (18%) in RPBE. On average rev-vdW-DF2 put the 7 from the gas 0.56 eV (77%) too low, the 5 splittings on the surface 0.29 eV (31%) too low and the 3 recombinations 0.28 eV (22%) too high. In rev-vdW-DF2, 29 differences between them of over 0.2 eV (0.87 on average) were 58% off, and 86% had the right sign. So rev-vdW-DF2 missed our pass mark (0.2 eV and 25%, with differences under 50% off and 85% right in sign). RPBE met it. Trends between faces are barely tested. No measured case had a halogen, a precursor or a large ligand, or was on Mo or a silicide.", "In all 26 whole reactions that were checked against tabulated enthalpies (of metal halides, carbonyls and RuO₄), all four methods put the way from the gaseous precursor to the film too far uphill, by a mean 1.6 to 1.9 eV a molecule (47% to 57% of the mean size). Their spread doesn't show this error, and how it's shared among the steps is unknown.", "That check is of clean faces. Among spectators only two values were checked, water's binding among O on Ru and CO's barrier to burning among O on Rh (with 0.44 of a layer, against the measured 0.5), and the mean absolute error was 0.18 eV (20% of the mean size) in rev-vdW-DF2, 0.33 (37%) in r²SCAN+rVV10, 0.18 (21%) in optB88-vdW and 0.27 (30%) in RPBE. These are too few for a pass.", "A lower arrangement may exist. A fragment that is no step's reactant has seldom had such a start.", "It found one for 1 of the 2 that had none.", "In 14 random cases with no spin in the narrower cells, VASP's r²SCAN+rVV10 gave the saddles' heights over their two ends within 0.008 eV of this program's on average (1.0% of their mean size), and 0.04 eV at worst."], "outcome": "On the lowest proposed path DFT couldn't converge this step's saddle, so the barrier is only an estimate, which may be too high or too low. The top is no stationary point: DFT relaxed it with its reacting coordinates held where PET-MAD's path was highest, and with springs on any other bond within the adsorbate that was about to part. ", "top_above_the_reactants_eV": {"clean": {"r²SCAN+rVV10": 1.58, "optB88-vdW": 1.51, "RPBE": 1.5}}, "top_above_the_free_molecule_eV": {"clean": {"r²SCAN+rVV10": -0.19, "optB88-vdW": 0.13, "RPBE": 1.76}}, "in_rev-vdW-DF2": {"apart": {"Rh(C2H4)2(Cp)*": "C to 1 Rh (×5)"}, "at_the_top": {"bonds_to_the_slab_Å": {"C16–Rh(s)": [2.22], "C18–Rh(s)": [2.21], "C20–Rh(s)": [2.31], "C22–Rh(s)": [2.17]}, "own_bonds_Å": {"Rh1–C2": 2.1, "Rh1–C5": 2.1, "C2–C5": 1.41, "C8–C11": 1.33, "Rh1–C14": 2.06, "Rh1–C16": 2.39, "C14–C16": 1.48, "Rh1–C18": 2.38, "C16–C18": 1.48, "Rh1–C20": 2.28, "C18–C20": 1.46, "Rh1–C22": 2.37, "C14–C22": 1.48, "C20–C22": 1.49}, "bader_charge_e": 0.06, "bader_charges_e": {"Rh1": 0.36, "C2": -0.1, "C5": -0.1, "C8": -0.04, "C11": -0.06, "C14": -0.07, "C16": -0.1, "C18": -0.14, "C20": -0.17, "C22": -0.12}, "work_function_eV": {"the_layer_alone": 5.48, "with_it": 4.61}, "wavenumbers_cm-1": "17 23 35 44 59 61 74 77 93 105 107 120 123 143 170 250 303 391 421 432 454 516 623 724 731 759 775 789 808 829 846 861 874 910 917 918 925 927 942 961 992 996 1027 1181 1195 1199 1203 1226 1236 1299 1310 1329 1413 1421 1479 1620 2991 3004 3022 3032 3047 3072 3073 3082 3088 3094 3094 3121 3123", "to_the_nearest_spectators_Å": ["H21–H(l) 2.37", "H15–H(l) 2.67", "H10–H(l) 2.73"], "structure_Å": "Rh1 0.00 0.00 4.17; C2 -1.20 -0.52 5.82; H3 -1.28 0.35 6.48; H4 -2.15 -0.96 5.53; C5 -0.01 -1.30 5.83; H6 -0.03 -2.35 5.54; H7 0.81 -1.03 6.50; C8 0.36 4.24 3.68; H9 1.11 4.76 3.09; H10 -0.68 4.47 3.43; C11 0.68 3.39 4.65; H12 -0.09 2.89 5.25; H13 1.72 3.18 4.91; C14 -0.09 -1.24 2.53; H15 -0.14 -2.33 2.65; C16 -1.26 -0.40 2.18; H17 -2.26 -0.63 2.54; C18 -0.75 0.99 2.14; H19 -1.34 1.85 2.47; C20 0.71 0.92 2.21; H21 1.36 1.75 2.45; C22 1.13 -0.51 2.16; H23 2.11 -0.81 2.54; Rh(s) -1.41 -0.87 0.02; Rh(s) -0.06 1.45 0.10; Rh(s) 1.34 -0.86 0.02; H(l) 2.68 3.01 0.94; H(l) -1.40 -3.96 0.96; H(l) -1.37 5.35 0.94"}}, "notes": ["In RPBE the reactant lies above the free molecule at this structure, so barriers and rates from that state mean little there."], "doubts": ["The barrier to getting through the layer from the gas has no estimate here, and may be what limits this step."], "run_times": ["a search for a fragment's layers with the learned potential PET-MAD (137 atoms): 1,607 s on 16 vCPUs (AMD EPYC).", "anneals by molecular dynamics, and relaxations with a learned potential, and not DFT (108 atoms): 67 s on one shared H100.", "relaxations with a learned potential, and not DFT (108 atoms): 1 s on one shared H100.", "rev-vdW-DF2 relaxation of a slab in our DFT code, 4 runs (108 atoms): 54 to 100 s each on 16 vCPUs (AMD EPYC, Intel Xeon).", "rev-vdW-DF2 single point on a slab in our DFT code, with a search for lower electronic states, 4 runs (108 to 131 atoms): 49 to 1,703 s each on 16 vCPUs (AMD EPYC, Intel Xeon).", "a search for a fragment's poses with the learned potential PET-MAD (123 atoms): 1,338 s on 16 vCPUs (AMD EPYC).", "a search for a step's saddles with the learned potential PET-MAD, 2 runs (123 to 131 atoms): 4,425 to 5,009 s each on 16 vCPUs (AMD EPYC).", "a search for a fragment's poses among spectators with the learned potential PET-MAD (131 atoms): 418 s on 16 vCPUs (Intel Xeon).", "rev-vdW-DF2 search for a saddle and its ends in our DFT code, with the learned potential PET-MAD choosing the steps (131 atoms): 8,364 s on 16 vCPUs (AMD EPYC).", "r²SCAN+rVV10 single point on a slab in our DFT code, with a search for lower electronic states, 2 runs (108 to 131 atoms): 271 to 1,513 s each on 16 vCPUs (AMD EPYC, Intel Xeon).", "optB88-vdW single point on a slab in our DFT code, with a search for lower electronic states, 2 runs (108 to 131 atoms): 90 to 160 s each on 16 vCPUs (AMD EPYC).", "RPBE single point on a slab in our DFT code, with a search for lower electronic states, 2 runs (108 to 131 atoms): 100 to 124 s each on 16 vCPUs (AMD EPYC).", "rev-vdW-DF2 force constants of an adsorbate by finite differences in our DFT code, 4 runs (131 atoms): 1,334 to 2,034 s each on 16 vCPUs (AMD EPYC, Intel Xeon)."]}